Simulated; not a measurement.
{"formula": "AgZnIn", "space_group": "P4/nmm", "property": "electric field gradients and quadrupole couplings", "method": {"name": "r²SCAN", "program": "dft", "known_error": "In our tests on 74 crystals, 83 quadrupole couplings of various elements lay typically 10% from the measured ones, and within 25% four times in five, though small ones can be far off."}, "notes": ["Spin–orbit coupling is left out, which can move the gradients at and beside In. In our tests it moved some heavy elements' by next to nothing, and Bi's in Bi₂Se₃ by over half."], "caution": "Some of these results are doubtful; see the notes after them.", "values": {"sites": null}, "structure": {"origin_choice": 2, "cell": {"a": 3.76, "c": 8.132}, "sites": [["Ag", "2c", 0.25, 0.25, 0.2405], ["Zn", "2a", 0.75, 0.25, 0], ["In", "2c", 0.25, 0.25, 0.6198]], "relaxed_in": "r²SCAN", "starting_structure": "a calculated one from the Alexandria database"}, "ground_state": {"method": "r²SCAN", "program": "dft", "energy_above_hull_meV_per_atom": 60, "magnetic_order": "none"}, "notes_on_the_results": {"notes": ["The gradients are for atoms at rest. Vzz is the tensor's principal value of largest size, in 10²¹ V/m², and η its asymmetry. C_Q is the size of eQVzz/h, for ¹¹⁵In, which has spin 9/2 and Q = +772 mb (Stone, IAEA, INDC(NDS)-0833, 2021). None is given as a value, since a gradient at In didn't settle.", "The gradient at In didn't settle, since its Vzz of about +0.38 changes by 0.29 on a coarser mesh of k-points.", "Vzz at other sites: Ag −5.25, Zn +1.03.", "At another element's site that isn't called unsure, a coarser mesh of k-points may change the gradient by up to a quarter, or by 0.04 × 10²¹ V/m² where it is small."]}, "run_times": {"this_property": ["r²SCAN single point with electric field gradients (6 atoms, 3,388 k-points): 11 s on 16 vCPUs (AMD EPYC).", "r²SCAN single point with electric field gradients (6 atoms, 1,620 k-points): 20 s on 4 vCPUs (AMD EPYC).", "Together these used 4.3 vCPU-minutes."]}}